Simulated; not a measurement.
{"formula": "MgSn2Se4", "space_group": "C2/m", "property": "spin–orbit splittings at the band edges", "method": {"name": "r²SCAN with spin–orbit coupling", "program": "dft", "known_error": "In our tests on 11 semiconductors with no atom heavier than tellurium, r²SCAN's split-off energies were typically 5% under the measured ones (in Carrier and Wei, arXiv:cond-mat/0403409), while its gaps are usually too narrow, and its spin splittings have had only one test against measurement (Sakano et al., arXiv:1205.3005)."}, "notes": ["The bands, and so the gap, were made self-consistent with spin–orbit coupling, with no atom moved.", "The crystal has an inversion, which with time reversal keeps every level twofold, so no band's spins are split.", "Coordinates of k are in the reciprocal axes of the conventional cell."], "caution": "The crystal's structure or ground state is in some doubt; see the notes after the results.", "structure": {"cell": {"a": 13.996, "b": 4.118, "c": 6.479, "beta": 110.24}, "sites": [["Mg", "2a", 0, 0, 0], ["Sn", "4i", 0.2874, 0, 0.3071], ["Se", "4i", 0.0764, 0, 0.4546], ["Se", "4i", 0.3686, 0, 0.9937]], "relaxed_in": "r²SCAN+rVV10", "starting_structure": "a calculated one from the Alexandria database"}, "values": {"r²SCAN_gap_without_the_coupling_eV": 0.5, "r²SCAN_gap_with_the_coupling_eV": 0.49, "valence_top_at": "near k = (0, 0.25, 0)", "conduction_bottom_at": "near k = (1, 0.44, −0.5)", "valence_spin_splitting_meV": 0, "valence_spin_splitting_coefficient_α_eV_Å": 0, "conduction_spin_splitting_meV": 0, "conduction_spin_splitting_coefficient_α_eV_Å": 0}, "ground_state": {"method": "r²SCAN+rVV10", "program": "dft", "energy_above_hull_meV_per_atom": 95, "magnetic_order": "none"}, "notes_on_the_results": {"notes": ["Without the coupling, neither edge is a threefold level that lies clear of the other bands, so no split-off energy is given.", "The remaining notes are on the crystal's structure and ground state.", "In r²SCAN+rVV10, a gap as narrow as this crystal's is often half the real one, or less."]}, "run_times": {"this_property": ["r²SCAN single point, 2 runs (7 atoms): 8 s (60 k-points) and 12 s (243 k-points) on 4 vCPUs (AMD EPYC).", "r²SCAN single point with band energies (7 atoms, 135 k-points, bands at 206 k-points): 11 s on 16 vCPUs (AMD EPYC).", "r²SCAN single point with band energies, 4 runs (7 atoms, 135 k-points): from 11 s (bands at 36 k-points) to 15 s (bands at 30 k-points) on 4 vCPUs (AMD EPYC), summing to 48 s.", "r²SCAN+SOC single point with band energies (7 atoms, 96 k-points, with a search for the band edges over many further k-points): 13 s on 16 vCPUs (AMD EPYC).", "Together these used 11 vCPU-minutes."]}}